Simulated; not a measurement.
{"formula": "VF4", "space_group": "C2/c", "property": "band gap", "method": {"name": "HSE06, without phonons or spin–orbit coupling", "program": "dft", "known_error": "In our tests on 44 magnetic insulators of 3d metals, HSE06 missed the measured gap, mostly an edge of absorption, by 0.7 eV on average, and was usually too wide."}, "notes": ["The least direct gap is taken within one spin.", "HSE06's band edges were sought on its k-mesh, at points where the ground state's bands lie at or near their edges, and where its own levels pointed to a narrower gap. So a place that symmetry doesn't fix is usually taken from those bands, and is only rough.", "Excitations within a partly filled d shell can absorb light far below this gap.", "Coordinates of k are in the reciprocal axes of the conventional cell.", "The remaining notes are on the crystal's structure and ground state.", "r²SCAN+U+rVV10 can choose the wrong magnetic order, or give one to a crystal that really has none.", "A U can give moments to a compound with one d electron that really has none, as it does the metal SrVO₃, and VO₂, whose ions really pair."], "caution": "The crystal's structure or ground state is in some doubt; see the notes after the results.", "values": {"band_gap_eV": 3.13, "gap_type": "indirect, but nearly direct", "valence_top_at": "zone-boundary point k = (1, 0, 0)", "conduction_bottom_at": "near k = (0, 0.63, 0)", "least_direct_gap_eV": 3.15, "least_direct_gap_at": "near k = (1, 0.21, 0)", "sizes_of_the_largest_moments_within_atomic_spheres_μB": {"V": 0.74}}, "structure": {"cell": {"a": 9.19, "b": 5.362, "c": 5.063, "beta": 90.91}, "sites": [["V", "4e", 0, 0.1629, 0.25], ["F", "8f", 0.1005, 0.1246, 0.5818], ["F", "8f", 0.1313, 0.3512, 0.1197]], "relaxed_in": "r²SCAN+U+rVV10 (U = 1 eV on V)", "starting_structure": "a calculated one from the Materials Project"}, "ground_state": {"method": "r²SCAN+U+rVV10", "program": "dft", "energy_above_hull_meV_per_atom": 55, "band_gap_eV": 1.28, "magnetic_order": "ferromagnetic", "kind_of_order_is_decided_in_this_method": false}, "notes_on_the_results": {"notes": ["Both edges belong to the majority spin.", "The remaining notes are on the crystal's structure and ground state.", "The crystal lies 55 meV per atom above another structure of this formula, a measured one (COD 1539645) in space group P2_1/c.", "The magnetic order is undecided, since the lowest states are too close to rank with confidence."]}, "run_times": {"this_property": ["HSE06 single point with band energies (10 atoms, 4×4×4 k-mesh, bands at 2 k-points, spin-polarised): 35 s on 16 vCPUs (Intel Xeon)."]}}